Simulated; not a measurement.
{"formula": "CaAsO2Cl", "space_group": "P2_1/m", "property": "effective masses", "method": {"name": "r²SCAN without spin–orbit coupling or phonons, as the bare bands' conductivity masses, averaged over each edge's carriers at 300 K", "program": "The DFT code and BoltzTraP2 26.3.1", "known_error": "In our tests against HSE06 with spin–orbit coupling, r²SCAN's mean masses were 8% off for the electrons of 12 semiconductors and 13% off for the holes of nine, which were mostly too light."}, "notes": ["A carrier's mass is the harmonic mean over directions.", "The distance to the next band is the least at one k-point, among the states within 0.1 eV of the edge.", "Coordinates of k are in the reciprocal axes of the conventional cell.", "The remaining notes are on the crystal's structure and ground state.", "The gap in r²SCAN is typically 20 to 30% too narrow, by our tests."], "structure": {"cell": {"a": 6.49, "b": 4.016, "c": 7.105, "beta": 104.74}, "sites": [["Ca", "2e", 0.1947, 0.25, 0.431], ["As", "2e", 0.1387, 0.25, 0.9121], ["O", "2e", 0.9533, 0.25, 0.0723], ["O", "2e", 0.9847, 0.25, 0.6688], ["Cl", "2e", 0.5702, 0.25, 0.3171]], "relaxed_in": "r²SCAN", "starting_structure": "a calculated one from the Open Quantum Materials Database"}, "values": {"electron_mass_mₑ": 0.89, "electron_masses_by_direction_mₑ": {"along b": 0.4, "at 3° from [10−1]": 1.4, "at 2° from [101]": 7.8}, "electron_density_of_states_mass_mₑ": 2.3, "effective_density_of_conduction_states_at_300_K_per_cm3": 8.8e+19, "conduction_bottom_at": "near k = (0.51, 0.37, −0.49)", "distance_to_the_next_conduction_band_eV": 0.66, "hole_mass_mₑ": 1.7, "hole_masses_by_direction_mₑ": {"at 2° from [101]": 1.2, "along b": 1.5, "at 7° from [10−1]": 4.8}, "hole_density_of_states_mass_mₑ": 2.7, "effective_density_of_valence_states_at_300_K_per_cm3": 1.1e+20, "valence_top_at": "near k = (0.29, 0, 0.23)", "distance_to_the_next_valence_band_eV": 0.85}, "ground_state": {"method": "r²SCAN", "program": "dft", "energy_above_hull_meV_per_atom": 33, "magnetic_order": "none"}, "run_times": {"this_property": ["r²SCAN single point with band energies, 2 runs (10 atoms, 54 k-points): 8 s (bands at 2 k-points) and 16 s (bands at 88 k-points) on 4 vCPUs (Intel Xeon).", "r²SCAN single point with band energies, 4 runs (10 atoms, 54 k-points): from 4 s (bands at 264 k-points) to 21 s (bands at 294 k-points) on 16 vCPUs, summing to 44 s.", "BoltzTraP2, band interpolation and Boltzmann transport (10 atoms, 3 bands, 606 irreducible k-points): 6 s on 4 vCPUs (AMD EPYC).", "Together these used 14 vCPU-minutes."]}}